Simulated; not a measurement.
{"material": "amorphous SiO₂/largely crystalline HfO₂ with an oxide layer of 75% Ta and 25% Ca", "family": "dipole layers between amorphous silica and largely crystalline hafnia", "design": {"dopant": "Ca", "codopant": "Ta", "share": 75}, "added_cations_1e14_per_cm2": {"Ca": 1.81, "Ta": 5.44}, "method": "Learned potentials made this structure. NEP89 quenched the two films, and PET-MAD relaxed them, and then, with every mass set to 25 u, melted the middle of the stack at 5000 K, held it at 3200 K for 4.5 ps, cooled it to 1400 K in 9 ps and then to 100 K, and relaxed it. r²SCAN at 500 eV (PAW, Γ point, dipole correction) then relaxed it for up to 12 steps, towards 0.12 eV/Å. Atoms tagged 0 stayed where the potentials put them, and those tagged 2 moved as one body. The undoped stacks' and crystalline oxides' values were calculated beforehand in the DFT code, with the same PAW files. A threshold shift is the vacuum step of a blank, which is the same stack with a layer of HfO₂, less this stack's.", "check_against_measurements": "This method missed its check: for six elements, differences between mean shifts were 0.32 V off, where 0.25 was allowed and predicting no change gives 0.44. That supports a large change's direction, and not its size. The other quantities are unchecked. No measured shift was compared for Ca.", "limits": "There is no silicon channel, gate metal or fixed charge, and the layer was put at the interface by hand. The potentials have no explicit long-range electrostatics. PET-MAD's energies favour large dipoles more than r²SCAN's do, so it probably exaggerates differences between layers. The slab's free faces can set its gap. The melt's height is fixed by an assumed volume for each oxide, which the added thickness mostly repeats.", "note": "This is one small glass. Its step scatters from glass to glass by 0.6 to 1.2 V, depending on the layer, so only the mean of many is a prediction. A state's shares are as the DFT code divides it among the atoms, and another division would give other shares.", "zero_of_the_shifts": "The blank only adds HfO₂ to HfO₂, which should shift nothing, yet its vacuum step lies 0.26 ± 0.05 V from that of the stack with no layer, for an unknown cause. So the zero of these shifts is unsure by about that much, and those from the blank were mostly more negative than the measured ones.", "threshold_shift_of_all_cells_V": {"mean": -0.268, "standard_error": 0.07, "cells": 128, "mean_from_the_stack_with_no_layer": -0.003}, "r2SCAN": {"vacuum_step_hafnia_less_silica_eV": -0.347, "slab_gap_eV": 3.657, "highest_filled_state_shares": {"O": 0.96, "Si": 0.0, "Hf": 0.04, "Ta": 0.0, "Ca": 0.0}, "lowest_empty_state_shares": {"O": 0.36, "Si": 0.0, "Hf": 0.18, "Ta": 0.45, "Ca": 0.0}, "threshold_shift_V": -1.203, "largest_force_left_eV_per_angstrom": 0.117, "dopants": {"Ca": {"effective_coordination_number": 4.97, "oxygen_bond_angstrom": 2.314, "share_of_its_oxygens_on_Si": 0.33, "share_of_its_oxygens_on_Hf": 0.56}, "Ta": {"effective_coordination_number": 4.97, "oxygen_bond_angstrom": 1.929, "share_of_its_oxygens_on_Si": 0.3, "share_of_its_oxygens_on_Hf": 0.56}}, "Si_O_Si_bridges": 42, "oxygens_on_one_Si": 12, "O_O_bonds": 0}, "structure_from_the_learned_potentials": {"cell_angstrom": [10.5, 10.5, 30.0], "elements": "O O Si O O O O O O O Si O O O Si Si O O Si Si O O Si Si O O Si O Si Si O Si Si Si Si Si O Si Si O Si O Si O O O O O Si O O O O O O Si O O O O O O O Si O O Si O O O O O Hf O O Hf O O O O O Hf Hf Hf O Hf O O O O Hf O O O Hf O O Hf Hf O O O O O O O Hf O O O Hf Hf Hf O O O O O O O O Hf O O O Hf Hf Hf O Hf O Hf O O Hf O O O O Hf Hf Hf O O O O O O O O O Ta O O O Ta Ta O O O Ca O Ta O O Ca Ta Ta O", "tags": "0101110100101101000010010111110001110000000001010000111101111101111110002112122122111122222122111122112112122111211221212211211212222112112212211111111111111111111111111", "positions_angstrom": [[8.918, 8.432, 8.61], [3.456, 1.104, 12.325], [9.775, 1.052, 7.377], [7.792, 9.96, 10.342], [9.77, 8.324, 11.02], [5.598, 0.234, 11.327], [4.837, 8.443, 8.208], [5.883, 5.893, 12.664], [6.283, 1.078, 8.824], [0.777, 1.049, 6.789], [8.323, 6.329, 16.989], [5.702, 6.305, 5.78], [0.724, 0.049, 11.031], [4.969, 6.74, 10.24], [7.134, 6.383, 6.652], [0.05, 9.397, 11.926], [3.78, 4.45, 5.525], [2.109, 9.531, 5.665], [1.842, 8.138, 6.506], [5.511, 2.351, 8.179], [5.876, 0.075, 18.178], [2.535, 3.349, 7.479], [4.111, 5.93, 6.176], [7.77, 3.738, 10.525], [6.579, 3.515, 7.956], [2.762, 6.115, 12.21], [0.423, 1.393, 10.224], [8.916, 5.209, 16.001], [5.538, 4.642, 13.715], [8.414, 8.461, 10.155], [4.159, 5.885, 7.8], [8.142, 3.76, 7.678], [2.794, 3.078, 9.048], [3.515, 2.558, 13.061], [2.119, 4.803, 11.481], [10.072, 3.792, 12.18], [8.94, 2.442, 7.077], [2.239, 0.499, 6.363], [9.228, 8.556, 7.02], [8.087, 7.658, 6.25], [5.133, 6.892, 8.643], [8.111, 5.044, 6.653], [3.501, 2.99, 6.214], [4.367, 2.756, 9.247], [4.866, 2.257, 6.704], [0.52, 4.986, 11.651], [2.849, 6.98, 5.857], [6.498, 4.717, 10.476], [3.508, 9.333, 8.538], [3.264, 0.193, 7.644], [6.653, 6.576, 8.195], [2.259, 8.384, 8.075], [7.421, 7.307, 10.787], [8.333, 1.67, 14.343], [3.048, 2.395, 14.62], [4.036, 10.289, 11.526], [0.204, 7.961, 6.563], [2.522, 4.446, 9.949], [7.422, 2.161, 10.764], [2.413, 3.486, 12.365], [4.957, 3.299, 12.932], [10.337, 2.445, 11.308], [8.663, 4.085, 9.189], [6.787, 0.722, 10.331], [3.469, 9.844, 10.072], [8.564, 4.236, 11.835], [6.25, 6.191, 11.109], [1.808, 1.943, 9.604], [6.479, 3.887, 18.605], [9.102, 10.183, 6.768], [2.8, 1.732, 5.432], [9.939, 0.973, 8.997], [10.349, 8.035, 24.141], [5.03, 2.301, 16.609], [8.653, 0.02, 21.045], [6.848, 2.787, 24.144], [2.593, 3.546, 17.612], [1.601, 4.081, 24.516], [3.348, 1.312, 22.754], [5.128, 0.188, 20.949], [10.347, 9.287, 22.558], [3.348, 2.786, 24.142], [3.321, 0.909, 20.381], [10.285, 9.549, 20.326], [10.28, 9.888, 15.676], [7.175, 8.943, 17.242], [8.599, 1.642, 24.568], [3.348, 6.563, 22.756], [6.85, 6.562, 22.756], [8.597, 9.33, 24.516], [8.599, 5.45, 23.043], [7.196, 1.7, 19.669], [10.349, 6.565, 22.752], [1.597, 1.64, 24.566], [9.901, 0.454, 17.5], [5.405, 5.329, 20.863], [0.56, 9.486, 18.233], [10.22, 6.072, 20.003], [3.349, 8.036, 24.143], [5.098, 1.64, 24.567], [8.857, 7.682, 20.603], [6.48, 8.289, 19.263], [10.348, 1.313, 22.755], [7.214, 9.261, 14.81], [8.55, 9.756, 18.722], [5.099, 6.89, 24.568], [7.223, 6.665, 20.189], [6.848, 9.286, 22.559], [10.348, 4.037, 22.561], [3.634, 5.943, 18.953], [6.917, 10.17, 20.141], [6.722, 2.108, 17.702], [6.85, 8.035, 24.143], [1.687, 5.469, 20.777], [0.864, 7.836, 20.462], [5.094, 4.081, 24.516], [8.595, 4.082, 24.518], [0.733, 6.736, 18.181], [6.849, 1.313, 22.756], [4.667, 2.766, 20.48], [8.601, 6.89, 24.568], [5.098, 0.2, 23.043], [2.73, 8.18, 17.287], [2.181, 2.754, 20.154], [3.348, 4.036, 22.558], [3.446, 4.472, 20.344], [6.549, 3.426, 20.516], [1.597, 0.2, 23.041], [3.317, 0.121, 16.062], [5.098, 5.45, 23.044], [5.098, 9.33, 24.516], [8.597, 0.201, 23.043], [6.848, 4.035, 22.56], [3.315, 1.062, 18.359], [2.401, 7.464, 19.227], [1.596, 9.331, 24.514], [1.531, 0.118, 20.902], [8.418, 5.118, 20.899], [3.348, 9.285, 22.559], [10.348, 2.786, 24.144], [0.648, 8.068, 16.62], [1.598, 5.451, 23.044], [1.597, 6.89, 24.568], [7.02, 4.128, 14.294], [0.951, 1.793, 16.932], [3.925, 7.656, 14.648], [5.22, 8.769, 16.657], [8.398, 2.744, 16.754], [10.447, 4.284, 18.944], [10.078, 3.65, 13.812], [10.291, 1.442, 19.212], [0.984, 2.836, 18.663], [1.247, 8.736, 12.731], [9.082, 7.777, 16.706], [4.621, 5.007, 14.925], [8.586, 3.541, 15.029], [3.171, 2.104, 16.486], [3.459, 9.245, 19.471], [3.863, 9.054, 12.556], [8.45, 6.084, 18.604], [4.966, 9.559, 14.495], [8.009, 0.31, 16.596], [2.562, 7.561, 13.449], [9.449, 10.001, 12.959], [6.808, 6.842, 16.793], [4.522, 6.419, 16.536], [8.691, 10.366, 14.64], [3.958, 9.76, 17.666], [1.332, 7.265, 14.903]]}, "structure_after_r2SCAN": {"cell_angstrom": [10.5, 10.5, 30.0], "elements": "O O Si O O O O O O O Si O O O Si Si O O Si Si O O Si Si O O Si O Si Si O Si Si Si Si Si O Si Si O Si O Si O O O O O Si O O O O O O Si O O O O O O O Si O O Si O O O O O Hf O O Hf O O O O O Hf Hf Hf O Hf O O O O Hf O O O Hf O O Hf Hf O O O O O O O Hf O O O Hf Hf Hf O O O O O O O O Hf O O O Hf Hf Hf O Hf O Hf O O Hf O O O O Hf Hf Hf O O O O O O O O O Ta O O O Ta Ta O O O Ca O Ta O O Ca Ta Ta O", "tags": "0101110100101101000010010111110001110000000001010000111101111101111110002112122122111122222122111122112112122111211221212211211212222112112212211111111111111111111111111", "positions_angstrom": [[8.918, 8.432, 8.61], [3.515, 1.151, 12.231], [9.775, 1.052, 7.377], [7.849, 9.954, 10.347], [9.821, 8.259, 10.977], [5.687, 0.259, 11.323], [4.837, 8.443, 8.208], [6.041, 5.855, 12.675], [6.283, 1.078, 8.824], [0.777, 1.049, 6.789], [8.812, 6.286, 16.869], [5.702, 6.305, 5.78], [0.845, -0.051, 10.879], [5.017, 6.708, 10.245], [7.134, 6.383, 6.652], [0.276, 9.256, 11.793], [3.78, 4.45, 5.525], [2.109, 9.531, 5.665], [1.842, 8.138, 6.506], [5.511, 2.351, 8.179], [6.376, -0.002, 18.059], [2.535, 3.349, 7.479], [4.111, 5.93, 6.176], [7.836, 3.72, 10.544], [6.579, 3.515, 7.956], [2.998, 6.05, 12.167], [0.483, 1.334, 10.186], [9.31, 5.184, 15.818], [5.753, 4.56, 13.698], [8.452, 8.447, 10.157], [4.159, 5.885, 7.8], [8.142, 3.76, 7.678], [2.794, 3.078, 9.048], [3.681, 2.567, 13.021], [2.25, 4.796, 11.468], [10.225, 3.769, 12.104], [8.94, 2.442, 7.077], [2.239, 0.499, 6.363], [9.228, 8.556, 7.02], [8.087, 7.658, 6.25], [5.133, 6.892, 8.643], [8.111, 5.044, 6.653], [3.501, 2.99, 6.214], [4.367, 2.756, 9.247], [4.866, 2.257, 6.704], [0.649, 4.984, 11.59], [2.849, 6.98, 5.857], [6.553, 4.681, 10.496], [3.508, 9.333, 8.538], [3.264, 0.193, 7.644], [6.653, 6.576, 8.195], [2.259, 8.384, 8.075], [7.454, 7.301, 10.781], [8.614, 1.636, 14.208], [3.331, 2.382, 14.595], [4.124, 10.337, 11.498], [0.204, 7.961, 6.563], [2.57, 4.447, 9.919], [7.516, 2.14, 10.754], [2.553, 3.494, 12.364], [5.144, 3.266, 12.85], [10.444, 2.39, 11.279], [8.663, 4.085, 9.189], [6.857, 0.724, 10.307], [3.538, 9.838, 10.07], [8.7, 4.208, 11.812], [6.31, 6.162, 11.104], [1.843, 1.912, 9.556], [7.051, 3.812, 18.46], [9.102, 10.183, 6.768], [2.8, 1.732, 5.432], [9.939, 0.973, 8.997], [10.969, 7.977, 23.983], [5.524, 2.24, 16.489], [9.257, -0.023, 20.896], [7.469, 2.729, 23.986], [3.225, 3.493, 17.704], [2.222, 4.022, 24.358], [3.969, 1.254, 22.596], [5.733, 0.136, 20.805], [10.967, 9.228, 22.4], [3.969, 2.728, 23.984], [3.924, 0.862, 20.281], [10.893, 9.512, 20.202], [10.721, 9.95, 15.612], [7.669, 8.886, 17.137], [9.219, 1.583, 24.41], [3.969, 6.505, 22.598], [7.47, 6.504, 22.598], [9.217, 9.272, 24.358], [9.219, 5.392, 22.885], [7.77, 1.616, 19.506], [10.97, 6.506, 22.594], [2.218, 1.581, 24.408], [10.377, 0.488, 17.417], [6.012, 5.261, 20.699], [1.09, 9.517, 18.106], [10.807, 6.046, 19.874], [3.969, 7.978, 23.985], [5.718, 1.582, 24.409], [9.443, 7.633, 20.45], [7.061, 8.227, 19.142], [10.968, 1.255, 22.597], [7.692, 9.196, 14.767], [9.089, 9.715, 18.571], [5.72, 6.832, 24.41], [7.798, 6.6, 20.064], [7.468, 9.227, 22.401], [10.968, 3.979, 22.403], [4.275, 5.916, 18.767], [7.518, 10.098, 20.028], [7.216, 2.019, 17.564], [7.47, 7.977, 23.985], [2.344, 5.461, 20.575], [1.461, 7.801, 20.331], [5.715, 4.022, 24.358], [9.215, 4.024, 24.36], [1.27, 6.717, 18.073], [7.469, 1.255, 22.598], [5.276, 2.702, 20.304], [9.221, 6.831, 24.41], [5.719, 0.141, 22.885], [3.245, 8.143, 17.178], [2.744, 2.676, 20.148], [3.969, 3.978, 22.4], [4.068, 4.397, 20.11], [7.172, 3.351, 20.361], [2.218, 0.142, 22.882], [3.842, 0.107, 15.955], [5.719, 5.392, 22.885], [5.718, 9.272, 24.358], [9.217, 0.143, 22.885], [7.468, 3.977, 22.402], [3.838, 0.997, 18.265], [3.002, 7.388, 19.124], [2.217, 9.272, 24.356], [2.132, 0.058, 20.753], [9.017, 5.072, 20.75], [3.969, 9.226, 22.4], [10.969, 2.728, 23.986], [1.125, 8.097, 16.586], [2.218, 5.392, 22.885], [2.218, 6.832, 24.41], [7.245, 4.065, 14.253], [1.509, 1.8, 16.908], [4.374, 7.548, 14.463], [5.718, 8.707, 16.517], [8.902, 2.706, 16.625], [11.02, 4.242, 18.859], [10.357, 3.609, 13.716], [10.818, 1.399, 19.16], [1.542, 2.777, 18.669], [1.52, 8.483, 12.38], [9.585, 7.728, 16.596], [4.842, 4.87, 14.929], [8.878, 3.518, 14.916], [3.654, 2.085, 16.44], [4.043, 9.162, 19.352], [4.044, 9.124, 12.56], [9.006, 6.017, 18.465], [5.449, 9.432, 14.363], [8.459, 0.323, 16.526], [2.922, 7.554, 13.34], [9.848, 9.915, 12.936], [7.296, 6.799, 16.712], [4.992, 6.401, 16.435], [9.103, 10.377, 14.588], [4.477, 9.71, 17.546], [1.743, 7.397, 14.808]]}, "run_times": ["melt and quench of 2 cells with the learned potential PET-MAD, 64 runs (169 atoms): 2,121 to 4,996 s each on 4 vCPUs (AMD EPYC, Intel Xeon).", "r²SCAN relaxation, 128 runs (169 atoms): 104 to 1,045 s each on 16 vCPUs (AMD EPYC, Intel Xeon).", "HSE06 single point, 4 runs (169 atoms): 406 to 755 s each on 16 vCPUs (AMD EPYC)."]}